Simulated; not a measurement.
{"formula": "Y2Zn7Al", "space_group": "P-4m2", "property": "orbital make-up of the electronic states", "method": {"name": "r²SCAN, with Löwdin's projections of the states", "program": "our DFT code", "known_error": "In our tests on 61 crystals, our DFT code and VASP agreed within 0.05 eV on a centre and 1 point on a share nine times in ten, but another choice of orbitals often changes a share by 10 to 60% of itself, and typically moves a centre by 0.1 eV, or by 0.3 for an early metal's d and 0.7 for a metal's p."}, "notes": ["Our DFT code projects the states on free atoms' orbitals, made orthogonal by Löwdin's method, and our own script averages over energy, so counts and shares are approximate.", "A shell's centre is the mean energy of the middle 80% of its filled states, over all its element's atoms, and its marks are the means around their 10% and 90% points. Its count includes its share of the bonds, so a formally empty shell has one too.", "In our tests against measurement (in arXiv:1505.05245 and arXiv:2007.11150), r²SCAN put the d states of Zn and Cd 1.6 to 3.2 eV too high.", "Energies are from the Fermi level, and states are counted down to −17 eV. A shell may have gaps between its marks, so its centre is a mean and needn't be a level. Weight in a distant band can pull a mark far out, and the centre too.", "Densities of states are of both spins, and are converged to about 5%, except beside narrow peaks and in dips. Those at the Fermi level are averaged over about 0.1 eV, so beside a steep edge they take in its tail.", "The rest of the states lies in shells that aren't named, such as most elements' outer s, or in no orbital, as between the atoms. Most metals' empty p shells aren't projected on, so their neighbours' counts and shares take in part of that weight.", "The d shell of Y is wide enough to take in part of the neighbours' states, so its weight in the filled states and at the Fermi level can be too high."], "values": {"filled_shells": {"Y 4d": {"electrons_per_atom": 2.6, "centre_eV": -1.93, "lower_mark_eV": -6.2, "upper_mark_eV": -0.2}, "Zn 3d": {"electrons_per_atom": 10.0, "centre_eV": -7.45, "lower_mark_eV": -8.0, "upper_mark_eV": -6.8}, "Al 3p": {"electrons_per_atom": 3.3, "centre_eV": -2.95, "lower_mark_eV": -7.2, "upper_mark_eV": -0.6}}, "states_at_the_fermi_level_per_eV_per_atom": 0.43, "mean_states_per_eV_per_atom_in_ranges_from_the_fermi_level": {"−1.5 to 0 eV": 0.48, "−0.3 to 0 eV": 0.46, "0 to 0.3 eV": 0.4, "0 to 1.5 eV": 0.29}, "shares_at_the_fermi_level_percent": {"Y 4d": 52, "Al 3p": 7, "Zn 3d": 2, "the rest": 39}, "states_at_the_fermi_level_per_eV_per_atom_of_its_element": {"Y 4d": 1.11, "Zn 3d": 0.011, "Al 3p": 0.31}}, "structure": {"cell": {"a": 4.09, "c": 10.631}, "sites": [["Y", "2g", 0, 0.5, 0.2482], ["Zn", "1a", 0, 0, 0], ["Zn", "1b", 0.5, 0.5, 0], ["Zn", "1c", 0.5, 0.5, 0.5], ["Zn", "2g", 0, 0.5, 0.6398], ["Zn", "2g", 0, 0.5, 0.8652], ["Al", "1d", 0, 0, 0.5]], "relaxed_in": "r²SCAN", "starting_structure": "a calculated one from the Alexandria database"}, "ground_state": {"method": "r²SCAN", "program": "our DFT code", "energy_above_hull_meV_per_atom": 5, "magnetic_order": "none"}, "notes_on_the_results": {"notes": ["Within 1.5 eV of the Fermi level the density of states, per eV and atom and averaged over about 0.1 eV, is highest (0.53) at −0.80 eV. It stays above half of that from −2.58 to +0.83 eV, which reaches beyond those 1.5 eV. Within 1.5 eV of the Fermi level it is lowest (0.17) at +1.10 eV."]}, "run_times": {"this_property": ["Our DFT code, r²SCAN single point with density of states (10 atoms, 324 k-points, 1,792-point k-mesh for the density of states): 27 s on 16 vCPUs (AMD EPYC)."]}}